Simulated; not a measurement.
{"formula": "CaAgF3", "space_group": "Pnma", "property": "surface energy and band edges", "of": {"face": "(0 1 0)", "termination": "half a plane of AgF, with F at 1.54 Å beneath it as cut"}, "method": {"name": "r²SCAN on a slab, with HSE06 for the band edges that are marked so", "program": "dft", "known_error": "In our tests on ten faces, ionisation energies were on average 0.4 eV off in HSE06 and 0.8 in r²SCAN, and up to 1.1 and 1.7 too low (MgO), and seven faces' affinities 0.3 and 0.4 eV off on average, and up to 0.9 and 1.2; the surface energy is untested."}, "notes": ["The cut leaves half of one plane on each side, and a face that ends in a whole plane can have very different values.", "The cut breaks 16.8 Ag–F (2.40 to 2.74 Å) and 5.6 Ca–F (2.26 Å) bonds per nm², for the two new faces together.", "The slab is bare and stoichiometric. A learned potential (PET-OMat) chose its cut and starting positions, from which r²SCAN relaxed it, with its middle held. A reconstruction may have been missed.", "The remaining notes are on the crystal's structure and ground state.", "r²SCAN puts Cu's and Ag's filled d levels too high, so such a compound's gap is typically 1 to 2 eV too narrow, and can close."], "caution": "The crystal's structure or ground state is in some doubt; see the notes after the results.", "values": {"surface_energy_J_per_m2": 0.62, "ionisation_energy_eV": 6.75, "electron_affinity_eV": 4.03, "ionisation_energy_hse06_eV": 7.79, "electron_affinity_hse06_eV": 3.57, "gap_at_face_eV": 2.72, "tensile_surface_stress_averaged_over_directions_N_per_m": -0.4, "outer_atoms_move_out_from_slab_middle_A": {"Ag": -0.28, "F": -0.02}}, "structure": {"cell": {"a": 6.073, "b": 8.446, "c": 5.868}, "sites": [["Ag", "4c", 0.0586, 0.25, 0.4802], ["Ca", "4a", 0, 0, 0], ["F", "4c", 0.437, 0.25, 0.6233], ["F", "8d", 0.1949, 0.5675, 0.6907]], "relaxed_in": "r²SCAN", "starting_structure": "a calculated one from the Alexandria database", "slab": {"atoms": 60, "thickness_A": 25.3, "surface_cell": {"a": 5.87, "b": 6.07, "gamma": 90.0}}}, "ground_state": {"method": "r²SCAN", "program": "dft", "energy_above_hull_meV_per_atom": 69, "magnetic_order": "none"}, "notes_on_the_results": {"notes": ["Another cut of this face gives 0.51 J/m², as the mean of its two sides.", "The remaining notes are on the crystal's structure and ground state.", "Only estimates put some other structures of this formula higher, so one may still be lower. They rest partly on a stored DFT result in the DFT code's r²SCAN+rVV10, shifted by a fit to the scale of the DFT code's r²SCAN, and partly on a structure that a learned potential relaxed, and DFT didn't."]}, "run_times": {"this_property": ["The learned potential PET-OMat, first guess at the structure, which DFT may not use (20 atoms): 42 s on 4 vCPUs (AMD EPYC).", "The learned potential PET-OMat, screening and relaxations of candidate slabs, 3 runs (at most 128 atoms): from 72 s (1 face) to 8.7 min (14 faces) on 16 vCPUs (Intel Xeon), summing to 11 min.", "r²SCAN single point, 7 runs (cell with vacuum): from 22 s (40 atoms, 16 k-points) to 43 s (60 atoms, 12 k-points) on 16 vCPUs, summing to 3.6 min.", "r²SCAN single point, 9 runs: from 16 s (20 atoms, 48 k-points) to 81 s (40 atoms, 12 k-points, cell with vacuum) on 4 vCPUs (Intel Xeon), summing to 6.6 min.", "r²SCAN relaxation in a fixed cell, 8 runs (cell with vacuum): from 19 s (40 atoms, 6 k-points, 6 steps) to 69 s (60 atoms, 9 k-points, 5 steps) on 16 vCPUs, summing to 4.5 min.", "r²SCAN single point with band energies, 4 runs (60 atoms, cell with vacuum): from 51 s (12 k-points, bands at 22 k-points) to 95 s (12 k-points, bands at 16 k-points) on 16 vCPUs, summing to 4.6 min.", "r²SCAN single point with band energies, 2 runs (20 atoms, bands at 1 k-point): 13 s (24 k-points) and 14 s (32 k-points) on 4 vCPUs (Intel Xeon).", "HSE06 single point with band energies (20 atoms, 32 k-points, bands at 1 k-point): 34 s on 16 vCPUs (AMD EPYC).", "HSE06 single point, 4 runs (40 atoms, cell with vacuum): from 42 s (6 k-points) to 2.2 min (4 k-points) on 16 vCPUs, summing to 4.8 min.", "Together these used 8.3 vCPU-hours.", "These runs were for 4 cuts of its faces together."]}}